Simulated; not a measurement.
{"formula": "AgCoSe2", "space_group": "C2/m", "property": "plasma frequency and Fermi velocity", "method": {"name": "r²SCAN", "program": "The DFT code and BoltzTraP2 26.3.1", "known_error": "In our tests on 28 metals, its plasma frequencies missed the measured ones by 13% in the median and were mostly too high, most of all in the magnets Fe and FeSn, at 1.7 and 2.6 times the measured."}, "notes": ["BoltzTraP2 interpolated the bands from 946 irreducible k-points. The sums over the Fermi surface are at 300 K, without spin–orbit coupling. The plasma frequency is Drude's, unscreened. All electrons are taken to have one mean free path λ, which isn't calculated. Correlations that make electrons heavier are left out.", "The remaining notes are on the crystal's structure and ground state.", "r²SCAN puts Cu's and Ag's filled d levels too high, so such a compound's gap is typically 0.6 to 1.1 eV too narrow, and can close."], "caution": "Some of these results are doubtful; see the notes after them.", "values": {"plasma_frequency_eV": 0.32, "rms_fermi_velocity_1e5_m_per_s": 1.64, "resistivity_times_mean_free_path_1e-16_ohm_m2": 857, "lowest_plasma_frequency_eV": 0.31, "highest_plasma_frequency_eV": 0.33, "resistivity_times_mean_free_path_along_best_axis_1e-16_ohm_m2": 819, "resistivity_times_mean_free_path_along_worst_axis_1e-16_ohm_m2": 899}, "structure": {"cell": {"a": 15.009, "b": 3.53, "c": 6.12, "beta": 97.88}, "sites": [["Ag", "4i", 0.2502, 0, 0.7195], ["Co", "2a", 0, 0, 0], ["Co", "2d", 0, 0.5, 0.5], ["Se", "4i", 0.0821, 0, 0.6927], ["Se", "4i", 0.4184, 0, 0.8044]], "relaxed_in": "r²SCAN", "starting_structure": "a calculated one from the Alexandria database"}, "ground_state": {"method": "r²SCAN", "program": "dft", "energy_above_hull_meV_per_atom": 15, "magnetic_order": "none"}, "notes_on_the_results": {"notes": ["The plasma frequency is 0.31 eV at 23° from the normal to the ab plane and 0.33 across that direction, with a root mean square of 0.32. On their own k-mesh, these sums have 0.030 states per eV and atom at the Fermi level.", "The resistivity times λ is 819 × 10⁻¹⁶ Ω m² along b, 857 along a and 899 normal to the ab plane, with a harmonic mean of 857.", "In this method it has few carriers, whose number rests on a slight overlap of the bands, so these figures are only rough."]}, "run_times": {"this_property": ["r²SCAN single point with band energies, 5 runs (8 atoms, 288 k-points): from 16 s (bands at 320 k-points) to 29 s (bands at 946 k-points) on 16 vCPUs (Intel Xeon), summing to 1.8 min.", "BoltzTraP2, band interpolation and Boltzmann transport, 3 runs (8 atoms, 4 bands): from 2 s (152 irreducible k-points) to 5 s (946 irreducible k-points) on 4 vCPUs (Intel Xeon), summing to 9 s.", "Together these used 29 vCPU-minutes."]}}